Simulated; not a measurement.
{"formula": "BaHfF6", "space_group": "R-3m", "property": "band gap", "method": {"name": "HSE06, without phonons or spin–orbit coupling, but for the values that name the coupling", "program": "dft"}, "notes": ["The change that spin–orbit coupling makes to the gap is from HSE06 made self-consistent with it."], "structure": {"cell": {"a": 7.537, "c": 7.525}, "sites": [["Ba", "3a", 0, 0, 0], ["Hf", "3b", 0, 0, 0.5], ["F", "18h", 0.1204, 0.8796, 0.6643]], "relaxed_in": "r²SCAN", "starting_structure": "a calculated one from the Alexandria database"}, "values": {"band_gap_eV": 9.3, "gap_type": "direct", "valence_top_at": "Γ", "conduction_bottom_at": "Γ", "least_direct_gap_eV": 9.3, "band_gap_with_spin_orbit_eV": 9.3, "least_direct_gap_with_spin_orbit_eV": 9.3}, "ground_state": {"method": "r²SCAN", "program": "dft", "energy_above_hull_meV_per_atom": 36, "band_gap_eV": 7.83, "band_gap_with_spin_orbit_eV": 7.82, "magnetic_order": "none"}, "notes_on_the_results": {"notes": ["The remaining notes are on the crystal's structure and ground state.", "The crystal lies 36 meV per atom above another structure of this formula, one built by analogy with a form of BaZrF₆, in space group P2_1/c."], "on_the_method": {"known_error": "In our tests on 19 halides to which it gave over 6 eV, HSE06 was 2 eV narrower than the measured gap on average."}}, "run_times": {"this_property": ["HSE06 single point with band energies (8 atoms, 54 k-points, bands at 5 k-points): 11 s on 16 vCPUs (AMD EPYC).", "HSE06 single point (8 atoms, 54 k-points): 7 s on 16 vCPUs (AMD EPYC).", "HSE06+SOC single point (8 atoms, 54 k-points): 24 s on 16 vCPUs (AMD EPYC).", "Together these used 11 vCPU-minutes."]}}